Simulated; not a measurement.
{"formula": "La5Au2In", "space_group": "I4/mcm", "property": "magnetic ground state among collinear orders", "method": {"name": "r²SCAN", "program": "dft", "known_error": "On metals with no moment on V to Ni or in an f shell in our tests, it told rightly whether a magnet has a net moment or is an antiferromagnet in 4 of 7, gave moments to 7 of 18 that have no magnetic order, and made weak magnets' moments several times too large. Its competing phases and elements may have used any of our builds. Put on one zero, their energies agreed within 0.13 meV per atom in nine of ten, but about one magnetic run in fifty ended in another state."}, "notes": ["The moments are spins alone, and a site's is that within a sphere whose radius is about 0.4 of its atom's shortest bond.", "A label such as La1 counts that element's sites, in the structure's order.", "The values with spin–orbit coupling rest on a further run, with no atom moved and the spins started along c. All the others leave it out.", "The polarisation is averaged over about 0.1 eV."], "caution": "Some of these results are doubtful; see the notes after them.", "values": {"magnetic_order": "ferromagnetic", "kind_of_order_is_decided_in_this_method": true, "net_moment_μB_per_formula_unit": 1.09, "magnetisation_T": 0.051, "site_moments_μB": {"La1": -0.05, "La2": 0.11}, "spin_polarisation_at_fermi_level_percent": 6, "with_spin_orbit": {"net_spin_moment_μB_per_formula_unit": 1.2}, "without_it_on_the_same_k_points": {"net_spin_moment_μB_per_formula_unit": 1.23}, "list_of_orders": [{"order": "parallel spins", "energy_meV_per_magnetic_atom": 0}, {"order": "no moments", "energy_meV_per_magnetic_atom": 16.6}]}, "structure": {"cell": {"a": 8.444, "c": 14.006}, "sites": [["La", "4c", 0, 0, 0], ["La", "16l", 0.1572, 0.6572, 0.1444], ["Au", "8h", 0.3651, 0.8651, 0], ["In", "4a", 0, 0, 0.25]], "relaxed_in": "r²SCAN", "starting_structure": "a calculated one from the Alexandria database"}, "ground_state": {"method": "r²SCAN", "program": "dft", "energy_above_hull_meV_per_atom": 12}, "notes_on_the_results": {"notes": ["By their coarse meshes of k-points, the list's energies can be several meV off.", "DFT often gives a metal weak moments that the real one lacks, so this one's may not be real.", "This is the lowest state found from seven collinear starts. The list's distances and energies, per magnetic atom, are from rougher runs with fewer k-points, on the structure relaxed from parallel spins. With the two compared states relaxed and with the full k-points, the best other state lies 13.8 meV per magnetic atom higher. The atoms that count as magnetic here are 4/5 of the La."]}}